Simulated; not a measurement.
{"formula": "Ni3PdO6", "space_group": "R3", "property": "a calculation that gave no result", "of": {"calculation": "a fit to the energies of spin orders", "settings": {"transition": "Curie"}}, "method": {"name": "a fit to the energies of spin orders, for the crystal as relaxed in r²SCAN+U (U = 2.4 eV on Ni)", "program": "The DFT code for the ground state"}, "notes": ["Those differ slightly, which adds to the error of any difference between the runs, and can by itself fail a check.", "The remaining notes are on the crystal's structure and ground state.", "In our tests on oxides of divalent Mn or Ni, the gap in r²SCAN with a U was mostly too narrow, by up to 1.8 eV.", "r²SCAN+U can choose the wrong magnetic order, or give one to a crystal that really has none."], "structure": {"cell": {"a": 4.979, "c": 13.544}, "sites": [["Ni", "3a", 0, 0, 0], ["Ni", "3a", 0, 0, 0.1977], ["Ni", "3a", 0, 0, 0.4869], ["Pd", "3a", 0, 0, 0.6855], ["O", "9b", 0.0015, 0.2972, 0.0887], ["O", "9b", 0.0224, 0.6983, 0.5941]], "relaxed_in": "r²SCAN+U (U = 2.4 eV on Ni)", "starting_structure": "a calculated one from the Alexandria database"}, "ground_state": {"method": "r²SCAN+U", "program": "dft", "energy_above_hull_meV_per_atom": 27, "magnetic_order": "ferromagnetic"}, "notes_on_the_results": {"notes": ["The calculation in r²SCAN+U (U = 2.4 eV on Ni) gave no ordering temperature. The couplings were to be fitted to the energies of collinear orders. 13 runs were made, in cells of up to 20 atoms, of which 9 are left out, for moments that changed their sizes or directions. The k-meshes have 96 to 216 points. That leaves too few to fix the couplings, so there are no values. Spins that turn over or change size with their order don't follow a Heisenberg model.", "The remaining notes are on the crystal's structure and ground state.", "The gap depends on the magnetic order: on the k-points of the final runs in r²SCAN+U, an order with opposed spins at +1.2 meV per Ni has a gap about 0.3 eV wider than the given order's."]}, "run_times": {"this_calculation": ["r²SCAN+U single point, 2 runs (10 atoms, 6×6×6 k-mesh, spin-polarised): 68 to 72 s each on 4 vCPUs (AMD EPYC).", "r²SCAN+U single point (20 atoms, 96 k-points, spin-polarised): 60 s on 16 vCPUs (AMD EPYC).", "r²SCAN+U single point, 2 runs (10 atoms, 6×6×6 k-mesh, spin-polarised): 25 to 32 s each on 4 vCPUs (AMD EPYC).", "r²SCAN+U single point, 8 runs (20 atoms, spin-polarised): from 12 s (108 k-points) to 36 s (96 k-points) on 16 vCPUs (AMD EPYC), summing to 3.2 min.", "Together these used 80 vCPU-minutes."]}}